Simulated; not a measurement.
{"formula": "K5AuP2", "space_group": "P6_3/mmc", "property": "orbital make-up of the electronic states", "method": {"name": "r²SCAN+rVV10, with Löwdin's projections of the states", "program": "our DFT code", "known_error": "In our tests on 61 crystals, our DFT code and VASP agreed within 0.05 eV on a centre and 1 point on a share nine times in ten, but another choice of orbitals often changes a share by 10 to 60% of itself, and typically moves a centre by 0.1 eV, or by 0.3 for an early metal's d and 0.7 for a metal's p."}, "notes": ["Our DFT code projects the states on free atoms' orbitals, made orthogonal by Löwdin's method, and our own script averages over energy, so counts and shares are approximate.", "A shell's centre is the mean energy of the middle 80% of its filled states, over all its element's atoms, and its marks are the means around their 10% and 90% points. Its count includes its share of the bonds, so a formally empty shell has one too.", "Energies are from the valence-band top, and states are counted down to −12 eV, or −17 for K 3p and P 3p. A shell may have gaps between its marks, so its centre is a mean and needn't be a level. Weight in a distant band can pull a mark far out, and the centre too.", "The shares of the highest filled and the lowest empty state are means over any states that are degenerate with them. Those within 0.3 eV can differ, since a flatter band nearby can outweigh that state.", "These states are calculated without spin–orbit coupling, which would split Au 5d."], "caution": "Some of these results are doubtful; see the notes after them.", "structure": {"cell": {"a": 5.597, "c": 18.645}, "sites": [["K", "2c", "1/3", "2/3", 0.25], ["K", "4e", 0, 0, 0.1466], ["K", "4f", "1/3", "2/3", 0.049], ["Au", "2d", "1/3", "2/3", 0.75], ["P", "4f", "1/3", "2/3", 0.6221]], "relaxed_in": "r²SCAN+rVV10", "starting_structure": "a measured one from the Crystallography Open Database"}, "values": {"filled_shells": {"K 3p": {"electrons_per_atom": 6.0, "centre_eV": -14.96, "lower_mark_eV": -15.4, "upper_mark_eV": -14.7}, "Au 5d": {"electrons_per_atom": 9.7, "centre_eV": -4.12, "lower_mark_eV": -4.5, "upper_mark_eV": -3.3}, "P 3p": {"electrons_per_atom": 4.6, "centre_eV": -1.12, "lower_mark_eV": -3.6, "upper_mark_eV": -0.1}}, "shares_within_0.3_eV_of_the_valence_band_top_percent": {"P 3p": 81, "Au 5d": 9, "the rest": 10}, "shares_within_0.3_eV_of_the_conduction_band_bottom_percent": {"P 3p": 7, "Au 5d": 4, "the rest": 89}, "shares_of_the_highest_filled_state_percent": {"P 3p": 85, "Au 5d": 9, "the rest": 6}, "shares_of_the_lowest_empty_state_percent": {"Au 5d": 5, "P 3p": 1, "the rest": 94}}, "ground_state": {"method": "r²SCAN+rVV10", "program": "our DFT code", "energy_above_hull_meV_per_atom": 0, "magnetic_order": "none"}, "notes_on_the_results": {"notes": ["The highest energy at which K 3p holds most of the states is −14.70 eV, and the next band begins 4.95 eV above that.", "The rest of the states lies in shells that aren't named, such as most elements' outer s, or in no orbital, as between the atoms. At the conduction-band bottom it is so large that the named shells are a poor description. Most metals' empty p shells aren't projected on, so their neighbours' counts and shares take in part of that weight.", "The remaining notes are on the crystal's structure and ground state.", "At its size, the gap in r²SCAN+rVV10 is typically 20 to 40% too narrow, by our tests, and can be under half the real one."]}, "run_times": {"this_property": ["Our DFT code, r²SCAN+rVV10 single point with density of states (16 atoms, 108 k-points, 432-point k-mesh for the density of states): 20 s on 16 vCPUs (AMD EPYC)."]}}